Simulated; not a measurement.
{"formula": "Ca4Al3CrSiBO14", "space_group": "P1", "property": "effective masses", "method": {"name": "r²SCAN+U without spin–orbit coupling or phonons, as the bare bands' conductivity masses, averaged over each edge's carriers at 300 K", "program": "The DFT code and BoltzTraP2 26.3.1"}, "notes": ["A carrier's mass is the harmonic mean over directions.", "The distance to the next band is the least at one k-point, among the states within 0.1 eV of the edge.", "A density-of-states mass is that of one band with both spins which would hold as many carriers.", "The moments are held in their order, which a real crystal may have lost at 300 K. Another order, even of nearly the same energy, can halve or double a heavy mass.", "Values are capped at 50 mₑ. A heavier mass is only rough, and the interpolation's noise can make it far too light.", "These masses can depend strongly on the U, and with the same U two codes differed by a quarter in one of our tests. Real carriers in such a crystal may hop as small polarons, which are left out.", "Coordinates of k are in the reciprocal axes of the conventional cell.", "The remaining notes are on the crystal's structure and ground state.", "In our tests on oxides, the gap in r²SCAN with a U missed measured ones by 0.5 eV on average, and was about as often too wide as too narrow.", "r²SCAN+U can choose the wrong magnetic order, or give one to a crystal that really has none."], "caution": "Some of these results are doubtful; see the notes after them.", "structure": {"cell": {"a": 4.993, "b": 7.606, "c": 7.633, "alpha": 89.37, "beta": 88.82, "gamma": 90.07}, "sites": [["Ca", "1a", 0, 0, 0], ["Ca", "1a", -0.001, 0.823, 0.5316], ["Ca", "1a", 0.0293, 0.5119, 0.8642], ["Ca", "1a", 0.9873, 0.3229, 0.3255], ["Al", "1a", 0.4678, 0.2997, 0.0371], ["Al", "1a", 0.5032, 0.1399, 0.683], ["Al", "1a", 0.509, 0.6645, 0.1741], ["Cr", "1a", 0.5453, 0.5169, 0.5474], ["Si", "1a", 0.4488, 0.0108, 0.3258], ["B", "1a", 0.5637, 0.8014, 0.8301], ["O", "1a", 0.2056, 0.5199, 0.5446], ["O", "1a", 0.2804, 0.8043, 0.8314], ["O", "1a", 0.3072, 0.492, 0.1086], ["O", "1a", 0.3021, 0.0642, 0.512], ["O", "1a", 0.3105, 0.2431, 0.8431], ["O", "1a", 0.308, 0.8237, 0.2784], ["O", "1a", 0.3219, 0.1471, 0.1849], ["O", "1a", 0.6854, 0.6574, 0.7069], ["O", "1a", 0.6962, 0.7568, 0.9997], ["O", "1a", 0.7013, 0.9667, 0.7616], ["O", "1a", 0.7008, 0.3077, 0.5795], ["O", "1a", 0.716, 0.5866, 0.3465], ["O", "1a", 0.7687, 0.0105, 0.3266], ["O", "1a", 0.8097, 0.2994, 0.0411]], "relaxed_in": "r²SCAN+U (U = 1 eV on Cr)", "starting_structure": "a calculated one from the Materials Project"}, "values": {"electron_mass_mₑ": 11, "electron_masses_by_direction_mₑ": {"along a": 3.9, "at 20° from the normal to the ab plane": "over 50", "at 20° from b": "over 50"}, "electron_density_of_states_mass_mₑ": 7.8, "effective_density_of_conduction_states_at_300_K_per_cm3": 5.4e+20, "conduction_bottom_at": "Γ", "distance_to_the_next_conduction_band_of_its_spin_eV": 0.25, "distance_to_the_conduction_bottom_of_the_other_spin_eV": 0.91, "hole_mass_mₑ": 13, "hole_masses_by_direction_mₑ": {"at 2° from a": 5.0, "at 9° from [011]": "over 50", "at 9° from [01−1]": "over 50"}, "hole_density_of_states_mass_mₑ": 8.1, "effective_density_of_valence_states_at_300_K_per_cm3": 5.8e+20, "valence_top_at": "zone-boundary point k = (0, 0.5, 0.5)", "distance_to_the_next_valence_band_of_its_spin_eV": 0.1, "distance_to_the_valence_top_of_the_other_spin_eV": 0.9}, "ground_state": {"method": "r²SCAN+U", "program": "dft", "energy_above_hull_meV_per_atom": 42, "magnetic_order": "ferromagnetic", "kind_of_order_is_decided_in_this_method": false}, "notes_on_the_results": {"notes": ["Electrons, whose edge lies at Γ: 3.94 mₑ along a, 130 at 20° from the normal to the ab plane and 250 at 20° from b, with a harmonic mean of 11.3. Their density-of-states mass, that of one band with both spins which would hold as many carriers as all their valleys do, is 7.78 mₑ. At the edge's own wavevector, the next band of its spin lies 0.38 eV higher. Among the states within 0.1 eV of the edge, that vertical distance falls to about 0.25 eV. The other spin's edge lies about 0.91 eV higher.", "Holes, whose edge lies at the zone-boundary point k = (0, 0.5, 0.5): 4.98 mₑ at 2° from a, 60 at 9° from [011] and 150 at 9° from [01−1], with a harmonic mean of 13.4. Their density-of-states mass, that of one band with both spins which would hold as many carriers as all their valleys do, is 8.15 mₑ. At the edge's own wavevector, the next band of its spin lies 0.19 eV lower. Among the states within 0.1 eV of the edge, that vertical distance falls to about 0.10 eV. The other spin's edge lies about 0.90 eV lower.", "The gap of these bands, 2.29 eV, is well under HSE06's, 3.87, but HSE06 can overstate the gaps of such compounds, so either may be the nearer.", "The remaining notes are on the crystal's structure and ground state.", "The magnetic order is undecided, since the lowest states are too close to rank with confidence.", "The gap depends on the order: in r²SCAN+U and on the same k-points, another state, with opposed spins and no net moment, has a gap that is 0.16 eV wider."], "on_the_method": {"known_error": "We have no test on magnets or on bands as narrow as its electrons' and holes', whose masses depend strongly on the functional and the U, and whose real carriers often hop as small polarons."}}, "run_times": {"this_property": ["r²SCAN+U single point with band energies, 5 runs (24 atoms, 128 k-points, spin-polarised): from 42 s (bands at 1 k-point) to 2.6 min (bands at 284 k-points) on 16 vCPUs (AMD EPYC), summing to 9.0 min.", "BoltzTraP2, band interpolation and Boltzmann transport (24 atoms, 5 bands, 336 irreducible k-points): 4 s on 4 vCPUs (Intel Xeon).", "Together these used 2.4 vCPU-hours."]}}